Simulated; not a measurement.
{"formula": "LiCu2SbS4", "space_group": "I-42m", "property": "refractive index and optical absorption", "method": {"name": "r²SCAN by independent particles, moved to HSE06's gap, without excitons, local fields, phonons or spin–orbit coupling", "program": "dft", "known_error": "In our tests on 54 crystals with direct gaps over 1.2 eV, it missed the refractive index measured below the gap by 3% on average, while Abbe numbers were about a quarter too high, and absorption near the edge was often only half the measured."}, "notes": ["The onsets share the error of HSE06's gap. In our tests on 80 compounds of Cu or Ag, HSE06 missed the measured gap by 0.35 eV on average, and was usually too narrow.", "The remaining notes are on the crystal's structure and ground state.", "r²SCAN puts Cu's and Ag's filled d levels too high, so such a compound's gap is typically 0.6 to 1.1 eV too narrow, and can close."], "caution": "Some of these results are doubtful; see the notes after them.", "values": {"refractive_index_at_long_wavelengths": 2.89, "electronic_permittivity": 8.36, "refractive_index_at_589_nm": 3.15, "refractive_index_at_589_nm_by_polarisation": {"across c": 2.87, "along c": 3.66}, "birefringence_at_long_wavelengths": 0.232, "birefringence_at_589_nm": 0.797, "abbe_number": null, "onset_of_direct_absorption_at_1_per_μm_eV": 1.27, "onset_above_band_gap_eV": 0.02, "onset_of_direct_absorption_at_10_per_μm_eV": 1.8, "direct_absorption_at_589_nm_per_μm": 22, "efficiency_of_an_ideal_solar_cell_0.5_μm_thick_by_direct_absorption_percent": 32.3}, "structure": {"cell": {"a": 5.489, "c": 10.668}, "sites": [["Li", "2a", 0, 0, 0], ["Cu", "4d", 0, 0.5, 0.25], ["Sb", "2b", 0, 0, 0.5], ["S", "8i", 0.2471, 0.2471, 0.3649]], "relaxed_in": "r²SCAN", "starting_structure": "a calculated one, made by putting other elements into a structure from the Materials Project or the Crystallography Open Database and relaxing it with the learned potential PET-OMat"}, "ground_state": {"method": "r²SCAN", "program": "dft", "energy_above_hull_meV_per_atom": 14, "magnetic_order": "none"}, "notes_on_the_results": {"notes": ["Every transition is moved up by 0.84 eV, which makes the least direct gap 1.25 eV, as in HSE06. That is also its band gap.", "The transition across r²SCAN's least direct gap, at Γ, is allowed: its Kane energy 2|p|²/m is 1.40 eV, as a mean over polarisations (2.1 across c and 0.00 along c). That is summed over the 2 transitions within about 0.03 eV of the lowest. Another strong transition lies only 0.08 eV higher, and isn't counted.", "The polarisations' onsets lie close together: their spread, from where one reaches 1 per μm to where all do, is 0.07 eV.", "Up to 8 eV, the mean ε₂, smoothed by 0.1 eV, has 5 peaks, of which the lowest in energy and the most prominent are 7.0 at 2.2 eV, 4.7 at 3.0 eV, 8.5 at 4.7 eV and 9.4 at 7.5 eV.", "Light of 589 nm lies above the direct gap, so the index there is the real part of a complex one, which we haven't tested and which can change fast with the wavelength. The mean index doesn't rise from 656 nm to 486, where it is 3.43 and 2.40, so it has no Abbe number.", "Sunlight (AM1.5G) offers 37.5 mA/cm² above the band gap of 1.25 eV, of which a film 500 nm thick on a mirror, with no reflection at its front, absorbs 36.7. With only the radiative loss of a perfect absorber with that gap, a film's efficiency would be 32.3%. That is as uncertain as the absorption near the edge.", "The shift exceeds the gap that it corrects, so the strength of the absorption near the edge is uncertain. Local fields, which are strong in a molecule or a molecular ion, would lower the index most along its bonds, and can halve the birefringence."]}, "run_times": {"this_property": ["HSE06 single point with band energies (8 atoms, 5×5×5 k-mesh, bands at 2 k-points): 14 s on 16 vCPUs (AMD EPYC).", "r²SCAN single point with independent-particle optics (8 atoms, 200 k-points, 100-point k-mesh for the optics, 72 bands, k·p interpolation between the k-points): 44 s on 4 vCPUs (Intel Xeon).", "r²SCAN single point with independent-particle optics (8 atoms, 200 k-points, 1 k-point for the optics, 11 empty bands): 25 s on 4 vCPUs (Intel Xeon).", "Together these used 8.3 vCPU-minutes."]}}